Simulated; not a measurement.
{"formula": "WSSe", "space_group": "P6_3/mmc", "property": "random alloy", "of": {"alloy": "W(S1-xSex)2", "x": 0.5}, "method": {"name": "r²SCAN+rVV10 on a special quasirandom cell of 108 atoms, at 0 K and without the entropy of mixing; the gap is HSE06's without spin–orbit coupling, self-consistent on one k-point, plus what a dense mesh adds in the end members, and with degenerate band edges averaged", "program": "The DFT code, and icet 4.0 for the arrangement", "known_error": "In our tests on 150 semiconductors to which it gave 1 to 4 eV, HSE06 missed the measured gap by 0.3 eV on average, and was up to about 1 eV too narrow in ionic ones; in 15 alloys, mostly of tetrahedral semiconductors, its bowing was 0.2 eV off on average."}, "notes": ["The gap with spin–orbit coupling is HSE06's, less the 0.06 eV that the coupling takes from the end members' gaps in r²SCAN+rVV10, in proportion.", "The distances are means over each shared site's 3 nearest atoms.", "The formation energy is relative to bcc W, orthorhombic S₈ and trigonal Se.", "Coordinates of k are in the reciprocal axes of the conventional cell."], "values": {"band_gap_eV": 1.54, "band_gap_with_spin_orbit_eV": 1.48, "gap_type": "indirect", "valence_top_at": "Γ", "conduction_bottom_at": "near k = (0.17, 0.17, 0)", "least_direct_gap_eV": 2.08, "gaps_to_the_conduction_edge_at_other_points_eV": {"K": 1.72}, "bowing_at_this_x_eV": 0.0, "end_members_gaps_in_this_structure_eV": {"WS2": 1.57, "WSe2": 1.51}, "mixing_energy_meV_per_atom": 2.4, "interaction_parameter_eV_per_shared_site": 0.014, "formation_energy_eV_per_atom": -0.763, "density_g_per_cm3": 8.38, "volume_Å3_per_atom": 19.48, "volume_above_vegards_law_percent": 0.6, "mean_nearest_neighbour_distances_Å": {"W–S": 2.41, "W–Se": 2.53}}, "measured": ["Measured on WSeS (P3m1): optical gap 1.89 eV (film, 1 layer, 4 K, reflectance contrast and photoluminescence).", "Measured on WSeS (alloy, P63/mmc): optical gap 1.77 eV (1 layer, micro-photoluminescence peak).", "Measured on WSSe (P3m1): optical gap 1.84 eV (film, 1 layer, photoluminescence band centre)."], "structure": {"cell": {"a": 3.232, "c": 12.92}, "sites": [["W", "2c", "1/3", "2/3", 0.25], [{"S": 0.5, "Se": 0.5}, "4f", "1/3", "2/3", 0.625]], "relaxed_in": "r²SCAN+rVV10", "starting_structure": "one between the relaxed WS2 and WSe2, both begun in the structure of WS2, which is a measured one from the Crystallography Open Database"}, "ground_state": {"method": "r²SCAN+rVV10", "program": "dft", "energy_above_hull_meV_per_atom": 2}, "notes_on_the_results": {"notes": ["The structure is the supercell's average, in WS2's symmetry, and the atoms lie up to 0.14 Å from its sites. A learned potential took the relaxation's first steps, and DFT finished it.", "Another structure of this formula, one from the Materials Project in space group P-3m1, lies 8 meV per atom above the crystal."]}, "run_times": {"this_property": ["r²SCAN+rVV10 single point, 5 runs (6 atoms): from 3 s (72 k-points) to 26 s (98 k-points, spin-polarised) on 4 vCPUs, summing to 63 s.", "r²SCAN+rVV10 relaxation, 5 runs (6 atoms): from 14 s (98 k-points, 2 steps) to 48 s (98 k-points, 11 steps) on 4 vCPUs, summing to 2.6 min.", "r²SCAN+rVV10 relaxation (108 atoms, 2×2×2 k-mesh, 6 steps): 23 min on 16 vCPUs (AMD EPYC).", "r²SCAN+rVV10 single point with band energies, 7 runs (6 atoms): from 7 s (98 k-points, bands at 79 k-points) to 13 s (98 k-points, bands at 70 k-points) on 4 vCPUs, summing to 66 s.", "r²SCAN+rVV10 single point with band energies (108 atoms, 1 k-point, bands at 5 k-points): 6.9 min on 16 vCPUs (AMD EPYC).", "r²SCAN+rVV10+SOC single point with band energies, 3 runs (6 atoms): from 15 s (72 k-points, bands at 10 k-points) to 47 s (18 k-points, bands at 3 k-points) on 4 vCPUs, summing to 87 s.", "The learned potential PET-MAD, first guess at the structure, which DFT may not use (6 atoms): 12 s on 4 vCPUs (Intel Xeon).", "The learned potential PET-MAD, relaxations of the shaken end members, with the choice of their supercell (108 atoms): 31 s on 4 vCPUs (Intel Xeon).", "HSE06 single point with band energies, 4 runs (6 atoms, bands at 3 k-points): from 12 s to 66 s (both of those: 18 k-points) on 16 vCPUs (AMD EPYC), summing to 2.0 min.", "icet and the learned potential PET-MAD, search for a special quasirandom structure, and its relaxation to start DFT from (108 atoms): 39 s on 4 vCPUs (Intel Xeon).", "HSE06 single point with unfolded bands (108 atoms, 1 k-point, bands at 3 k-points): 47 min on 32 vCPUs (Intel Xeon).", "Together these used 34 vCPU-hours.", "Of these, the runs added for a random alloy's supercell used 34 vCPU-hours.", "Its runs, timed or not, include those on its pure end members."]}}